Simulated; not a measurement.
{"formula": "BaV10O15", "space_group": "Cmce", "property": "a calculation that gave no result", "of": {"calculation": "magnetocrystalline anisotropy", "settings": {"functional": "r2SCAN", "self-consistent": false}}, "method": {"name": "magnetocrystalline anisotropy, for the crystal as relaxed in r²SCAN+U (U = 1 eV on V)", "program": "dft"}, "notes": ["The remaining notes are on the crystal's structure and ground state.", "In our tests on oxides, the gap in r²SCAN with a U missed measured ones by 0.5 eV on average, and was about as often too wide as too narrow.", "r²SCAN+U can choose the wrong magnetic order, or give one to a crystal that really has none."], "caution": "The crystal's structure or ground state is in some doubt; see the notes after the results.", "structure": {"cell": {"a": 11.58, "b": 10.173, "c": 9.549}, "sites": [["Ba", "4a", 0, 0, 0], ["V", "8f", 0, 0.1772, 0.3686], ["V", "16g", 0.1248, 0.0862, 0.6416], ["V", "16g", 0.2442, 0.166, 0.1187], ["O", "4b", 0.5, 0, 0], ["O", "8d", 0.26, 0, 0], ["O", "8e", 0.25, 0.3223, 0.25], ["O", "8f", 0, 0.1574, 0.7541], ["O", "16g", 0.123, 0.2381, 0.5032], ["O", "16g", 0.1257, 0.0865, 0.2578]], "relaxed_in": "r²SCAN+U (U = 1 eV on V)", "starting_structure": "a measured one from the Crystallography Open Database"}, "ground_state": {"method": "r²SCAN+U", "program": "dft", "energy_above_hull_meV_per_atom": 0, "magnetic_order": "antiferromagnetic", "kind_of_order_is_decided_in_this_method": false}, "notes_on_the_results": {"notes": ["The anisotropy is not settled, since the spins' response to spin–orbit coupling comes out unstable. An unstable response may be the method's fault, or the calculated collinear order may be no minimum.", "The remaining notes are on the crystal's structure and ground state.", "The magnetic order is undecided, since the lowest states are too close to rank with confidence.", "In its magnetic order, a distortion strains the crystal by up to 0.3% and shifts atoms by up to 0.01 Å, which is averaged out in the structure that is given."]}, "run_times": {"this_calculation": ["r²SCAN single point with force-theorem magnetic anisotropy, stopped by an error, 3 runs (52 atoms, 36 k-points, spin-polarised): 3.8 to 18 min each on 16 vCPUs (AMD EPYC), summing to 27 min."]}}